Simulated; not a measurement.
{"material": "amorphous SiO₂/largely crystalline HfO₂ with an oxide layer of 75% C and 25% Dy", "family": "dipole layers between amorphous silica and largely crystalline hafnia", "design": {"dopant": "Dy", "codopant": "C", "share": 75}, "added_cations_1e14_per_cm2": {"C": 5.44, "Dy": 1.81}, "method": "Learned potentials made this structure. NEP89 quenched the two films, and PET-MAD relaxed them, and then, with every mass set to 25 u, melted the middle of the stack at 5000 K, held it at 3200 K for 4.5 ps, cooled it to 1400 K in 9 ps and then to 100 K, and relaxed it. r²SCAN in our DFT code at 500 eV (PAW, Γ point, dipole correction) then relaxed it for up to 12 steps, towards 0.12 eV/Å. Atoms tagged 0 stayed where the potentials put them, and those tagged 2 moved as one body. The undoped stacks' and crystalline oxides' values were calculated beforehand in our DFT code, with the same PAW files. A threshold shift is the vacuum step of a blank, which is the same stack with a layer of HfO₂, less this stack's. The learned potential is poor for open 4f shells, so it melted Y in place of Dy, and only the DFT relaxation tells the two apart. There Dy is trivalent, with its 4f electrons held in the core, so their levels are left out of the gap. In trials with C alone, no chain of bonds joined the silica to the hafnia in 12 of 16 cells. The shift of such a cell is that of two separate faces with the oxide between them, and not of a bonded gate stack. About half of the carbon was free CO₂.", "check_against_measurements": "This method missed its check: for six elements, differences between mean shifts were 0.32 V off, where 0.25 was allowed and predicting no change gives 0.44. That supports a large change's direction, and not its size. The other quantities are unchecked. No measured shift was compared for C. Measured with Dy alone, in other stacks: about −0.25 V from a 1 nm cap, of which an unknown share reached the interface (Van Elshocht et al., Journal of Vacuum Science and Technology B 27, 209, 2009).", "limits": "There is no silicon channel, gate metal or fixed charge, and the layer was put at the interface by hand. The potentials have no explicit long-range electrostatics. PET-MAD's energies favour large dipoles more than r²SCAN's do, so it probably exaggerates differences between layers. The slab's free faces can set its gap. The melt's height is fixed by an assumed volume for each oxide, which the added thickness mostly repeats.", "note": "This is one small glass. Its step scatters from glass to glass by 0.6 to 1.2 V, depending on the layer, so only the mean of many is a prediction. A state's shares are as our DFT code divides it among the atoms, and another division would give other shares.", "caution": "Some of these results are doubtful; see the notes after them.", "zero_of_the_shifts": "The blank only adds HfO₂ to HfO₂, which should shift nothing, yet its vacuum step lies 0.26 ± 0.05 V from that of the stack with no layer, for an unknown cause. So the zero of these shifts is unsure by about that much, and those from the blank were mostly more negative than the measured ones.", "r2SCAN": {"vacuum_step_hafnia_less_silica_eV": 0.155, "slab_gap_eV": 3.796, "highest_filled_state_shares": {"Si": 0.0, "O": 0.95, "Hf": 0.05, "C": 0.0, "Dy": 0.0}, "lowest_empty_state_shares": {"Si": 0.29, "O": 0.69, "Hf": 0.0, "C": 0.01, "Dy": 0.01}, "threshold_shift_V": -1.664, "largest_force_left_eV_per_angstrom": 2.953, "dopants": {"C": {"effective_coordination_number": 2.48, "oxygen_bond_angstrom": 1.239, "share_of_its_oxygens_on_Si": 0.0, "share_of_its_oxygens_on_Hf": 0.47}, "Dy": {"effective_coordination_number": 4.8, "oxygen_bond_angstrom": 2.236, "share_of_its_oxygens_on_Si": 0.27, "share_of_its_oxygens_on_Hf": 0.45}}, "Si_O_Si_bridges": 47, "oxygens_on_one_Si": 2, "O_O_bonds": 0}, "structure_from_the_learned_potentials": {"cell_angstrom": [10.5, 10.5, 30.0], "elements": "Si O O O O O O Si O Si O O Si O Si Si O O O O O O O Si O Si Si Si O Si O O Si O Si O O O Si Si O O O O O O Si Si O O O O O O Si Si O O O O O Si Si O O O O Si O Si O Si O Hf Hf O Hf Hf Hf O O Hf Hf O O Hf Hf O Hf O O O O O O O Hf O Hf Hf O O O Hf O O O O O O Hf O O Hf O O O Hf O O O Hf O O O Hf O Hf O O O O O O O Hf Hf O Hf Hf O O O O C C O O O O Dy O C O C O Dy O C O C O O O O O O", "tags": "00010101010100010110011010101001110000010110100111100011001011001011111012222121222122121121212221111221221122111111122222211221112121211221211111111111111111111111111", "positions_angstrom": [[4.192, 7.309, 6.253], [10.113, 2.678, 6.929], [5.676, 0.878, 5.131], [4.726, 4.019, 11.756], [7.445, 2.252, 6.636], [4.141, 6.736, 12.049], [2.158, 2.069, 6.407], [5.354, 7.852, 11.833], [2.629, 6.923, 6.025], [1.535, 2.406, 12.471], [1.363, 6.406, 8.353], [2.657, 5.087, 10.465], [7.486, 5.762, 8.587], [6.693, 7.176, 8.474], [5.198, 10.013, 5.95], [8.474, 0.278, 9.822], [8.448, 8.192, 6.386], [7.766, 5.516, 10.158], [9.02, 7.519, 11.815], [10.499, 6.681, 5.986], [5.989, 3.708, 5.263], [4.14, 1.551, 10.778], [0.512, 8.994, 12.542], [3.377, 1.341, 7.203], [9.728, 7.952, 14.531], [1.363, 6.176, 6.726], [0.592, 10.354, 11.696], [5.959, 2.256, 6.013], [5.518, 9.298, 12.555], [1.162, 3.162, 7.089], [6.44, 9.789, 6.971], [8.822, 5.032, 12.406], [1.445, 4.944, 9.395], [9.842, 0.099, 10.703], [8.837, 1.728, 7.234], [5.156, 6.067, 5.893], [8.263, 9.516, 8.789], [6.666, 4.734, 7.633], [5.213, 7.354, 9.091], [10.466, 4.979, 12.086], [4.788, 8.552, 5.347], [5.702, 1.548, 12.714], [4.949, 5.866, 9.748], [4.737, 2.256, 7.113], [7.236, 0.308, 10.907], [1.644, 3.34, 8.645], [6.424, 5.077, 6.039], [6.537, 0.128, 12.396], [7.622, 10.358, 13.537], [3.083, 2.418, 13.045], [0.653, 3.709, 12.825], [8.926, 6.031, 7.904], [8.643, 1.626, 8.841], [3.774, 10.405, 6.619], [4.459, 2.422, 12.103], [8.023, 6.242, 11.582], [4.245, 7.67, 7.85], [7.83, 5.786, 5.538], [1.995, 10.306, 10.86], [1.404, 4.589, 6.402], [0.562, 6.317, 12.808], [10.183, 7.686, 12.975], [8.938, 6.659, 6.393], [8.978, 0.225, 6.621], [0.506, 1.386, 19.835], [2.813, 1.052, 8.7], [0.175, 4.951, 10.451], [2.664, 1.163, 10.253], [1.682, 2.322, 10.862], [4.124, 5.396, 11.065], [6.624, 6.843, 12.13], [8.029, 9.513, 7.179], [7.854, 9.582, 21.243], [9.592, 1.545, 24.442], [4.344, 9.378, 23.342], [0.846, 7.939, 24.866], [6.093, 1.543, 24.443], [2.471, 5.903, 20.792], [9.592, 6.794, 24.441], [4.54, 9.735, 21.139], [2.594, 8.262, 23.049], [7.842, 9.381, 23.345], [2.594, 6.791, 24.438], [0.633, 6.88, 20.699], [0.84, 5.499, 24.808], [0.843, 4.128, 23.34], [9.635, 5.477, 20.594], [7.838, 5.501, 24.815], [4.065, 3.222, 19.43], [2.478, 10.056, 14.97], [7.844, 2.693, 24.869], [9.226, 4.197, 19.15], [6.094, 3.014, 23.053], [6.226, 9.492, 19.143], [7.844, 7.943, 24.869], [4.342, 7.94, 24.867], [7.842, 4.131, 23.343], [8.22, 8.21, 16.822], [7.843, 8.212, 18.858], [6.249, 0.304, 20.732], [7.836, 6.807, 20.366], [2.593, 3.011, 23.048], [4.341, 2.69, 24.867], [6.068, 5.763, 20.742], [7.838, 0.252, 24.817], [9.581, 0.292, 22.858], [7.704, 4.35, 21.212], [0.624, 9.456, 21.167], [0.846, 2.69, 24.866], [2.589, 0.287, 22.856], [4.453, 8.362, 19.711], [5.998, 4.513, 19.126], [4.448, 6.958, 21.114], [4.755, 5.487, 17.519], [0.346, 0.069, 15.716], [1.318, 8.138, 17.172], [4.635, 0.953, 16.163], [0.844, 9.378, 23.341], [9.592, 8.266, 23.053], [6.088, 0.291, 22.857], [0.84, 0.249, 24.81], [4.343, 4.129, 23.34], [2.59, 5.537, 22.856], [9.402, 9.487, 19.133], [3.152, 5.1, 19.11], [6.093, 6.791, 24.442], [6.087, 5.54, 22.855], [7.579, 3.201, 19.484], [5.481, 2.816, 15.081], [4.321, 3.528, 17.493], [4.344, 0.248, 24.813], [9.196, 5.252, 15.88], [6.094, 8.264, 23.054], [4.348, 4.314, 21.218], [9.581, 5.541, 22.856], [9.575, 0.205, 20.78], [9.85, 6.898, 16.506], [9.593, 3.016, 23.053], [2.593, 1.542, 24.44], [0.725, 8.424, 19.394], [4.343, 5.498, 24.812], [7.534, 2.745, 17.34], [9.76, 6.972, 18.556], [0.892, 4.488, 21.19], [1.648, 0.99, 19.4], [1.425, 10.31, 15.342], [1.822, 10.329, 18.908], [6.13, 5.472, 16.182], [2.632, 1.819, 19.437], [7.95, 0.537, 17.214], [8.571, 9.871, 15.322], [5.642, 1.994, 19.839], [2.042, 7.082, 16.83], [0.725, 1.039, 12.852], [7.952, 1.682, 16.701], [8.073, 1.537, 20.44], [7.533, 4.153, 15.454], [5.68, 6.988, 18.795], [2.554, 3.942, 15.404], [5.193, 8.394, 10.297], [5.033, 1.911, 15.667], [3.302, 7.035, 16.967], [3.346, 4.749, 15.14], [8.316, 1.857, 15.478], [2.616, 7.736, 19.527], [1.787, 3.103, 15.63], [1.348, 6.128, 16.334]]}, "structure_after_r2SCAN": {"cell_angstrom": [10.5, 10.5, 30.0], "elements": "Si O O O O O O Si O Si O O Si O Si Si O O O O O O O Si O Si Si Si O Si O O Si O Si O O O Si Si O O O O O O Si Si O O O O O O Si Si O O O O O Si Si O O O O Si O Si O Si O Hf Hf O Hf Hf Hf O O Hf Hf O O Hf Hf O Hf O O O O O O O Hf O Hf Hf O O O Hf O O O O O O Hf O O Hf O O O Hf O O O Hf O O O Hf O Hf O O O O O O O Hf Hf O Hf Hf O O O O C C O O O O Dy O C O C O Dy O C O C O O O O O O", "tags": "00010101010100010110011010101001110000010110100111100011001011001011111012222121222122121121212221111221221122111111122222211221112121211221211111111111111111111111111", "positions_angstrom": [[4.192, 7.309, 6.253], [10.113, 2.678, 6.929], [5.676, 0.878, 5.131], [4.704, 4.129, 11.855], [7.445, 2.252, 6.636], [4.151, 6.833, 12.042], [2.158, 2.069, 6.407], [5.379, 7.925, 11.824], [2.629, 6.923, 6.025], [1.468, 2.36, 12.456], [1.363, 6.406, 8.353], [2.637, 5.124, 10.489], [7.486, 5.762, 8.587], [6.693, 7.176, 8.474], [5.198, 10.013, 5.95], [8.48, 0.284, 9.815], [8.448, 8.192, 6.386], [7.769, 5.491, 10.148], [9.084, 7.506, 11.677], [10.499, 6.681, 5.986], [5.989, 3.708, 5.263], [4.136, 1.836, 10.709], [0.74, 8.84, 12.092], [3.377, 1.341, 7.203], [10.015, 8.261, 14.236], [1.363, 6.176, 6.726], [0.693, 10.33, 11.544], [5.959, 2.256, 6.013], [5.572, 9.358, 12.541], [1.162, 3.162, 7.089], [6.44, 9.789, 6.971], [8.792, 5.074, 12.417], [1.444, 4.947, 9.402], [9.898, 0.094, 10.613], [8.837, 1.728, 7.234], [5.156, 6.067, 5.893], [8.263, 9.516, 8.789], [6.666, 4.734, 7.633], [5.213, 7.354, 9.091], [10.455, 4.945, 12.059], [4.788, 8.552, 5.347], [5.647, 1.576, 12.68], [4.925, 5.886, 9.767], [4.737, 2.256, 7.113], [7.248, 0.352, 10.88], [1.644, 3.34, 8.645], [6.424, 5.077, 6.039], [6.553, 0.213, 12.387], [7.708, 10.525, 13.456], [3.012, 2.41, 13.012], [0.559, 3.65, 12.813], [8.926, 6.031, 7.904], [8.643, 1.626, 8.841], [3.774, 10.405, 6.619], [4.441, 2.523, 12.147], [8.03, 6.287, 11.524], [4.245, 7.67, 7.85], [7.83, 5.786, 5.538], [2.15, 10.413, 10.845], [1.404, 4.589, 6.402], [0.584, 6.28, 12.726], [10.324, 7.721, 12.753], [8.938, 6.659, 6.393], [8.978, 0.225, 6.621], [1.131, 2.064, 19.037], [2.813, 1.052, 8.7], [0.146, 4.916, 10.427], [2.706, 1.303, 10.234], [1.596, 2.341, 10.844], [4.103, 5.464, 11.112], [6.656, 6.9, 12.083], [8.029, 9.513, 7.179], [8.406, 10.312, 20.433], [10.117, 2.291, 23.71], [4.869, 10.124, 22.609], [1.37, 8.686, 24.134], [6.618, 2.289, 23.711], [3.018, 6.592, 20.066], [10.117, 7.54, 23.709], [5.045, 10.497, 20.435], [3.119, 9.008, 22.317], [8.367, 10.127, 22.613], [3.119, 7.537, 23.706], [1.231, 7.633, 20.161], [1.365, 6.245, 24.076], [1.368, 4.874, 22.608], [10.172, 6.241, 19.897], [8.363, 6.247, 24.083], [4.607, 3.919, 18.71], [3.097, 10.71, 15.105], [8.369, 3.44, 24.136], [9.734, 4.988, 18.406], [6.618, 3.76, 22.321], [6.678, 10.25, 18.457], [8.369, 8.689, 24.137], [4.868, 8.686, 24.135], [8.367, 4.877, 22.611], [8.678, 8.843, 16.455], [8.368, 9.079, 18.47], [6.757, 1.069, 20.021], [8.245, 7.594, 19.835], [3.118, 3.757, 22.316], [4.866, 3.436, 24.135], [6.54, 6.492, 20.022], [8.363, 0.998, 24.085], [10.106, 1.038, 22.126], [8.212, 5.088, 20.47], [1.169, 10.231, 20.469], [1.371, 3.436, 24.134], [3.114, 1.033, 22.124], [4.918, 9.119, 19.015], [6.488, 5.24, 18.366], [4.938, 7.706, 20.413], [5.189, 6.283, 16.83], [0.874, 0.644, 15.638], [1.65, 8.638, 16.526], [5.078, 1.968, 16.33], [1.369, 10.124, 22.608], [10.117, 9.012, 22.321], [6.613, 1.037, 22.125], [1.365, 0.995, 24.078], [4.868, 4.875, 22.608], [3.115, 6.283, 22.124], [10.036, 10.264, 18.426], [3.659, 5.746, 18.355], [6.618, 7.538, 23.71], [6.612, 6.286, 22.123], [8.122, 3.962, 18.741], [5.696, 3.46, 14.658], [4.816, 4.219, 16.708], [4.869, 0.995, 24.081], [9.27, 5.747, 15.498], [6.619, 9.011, 22.322], [4.84, 5.039, 20.474], [10.106, 6.287, 22.124], [10.148, 1.013, 20.036], [10.08, 7.298, 16.174], [10.118, 3.762, 22.321], [3.118, 2.288, 23.708], [1.258, 9.105, 18.795], [4.868, 6.244, 24.08], [7.913, 3.449, 16.618], [10.229, 7.638, 18.206], [1.409, 5.203, 20.433], [2.287, 1.633, 18.686], [2.001, 10.905, 15.393], [2.481, 10.958, 18.231], [6.32, 6.177, 15.302], [3.286, 2.435, 18.789], [8.502, 1.285, 16.67], [9.108, 10.418, 14.967], [6.175, 2.757, 19.156], [2.329, 7.554, 16.205], [0.688, 0.944, 12.797], [8.391, 2.369, 16.044], [8.613, 2.285, 19.693], [7.695, 4.721, 14.639], [6.109, 7.716, 18.09], [2.473, 4.301, 14.999], [5.223, 8.426, 10.271], [5.25, 3.013, 15.79], [3.594, 7.52, 16.131], [3.108, 4.987, 14.268], [8.704, 2.456, 14.807], [3.137, 8.366, 18.736], [1.842, 3.56, 15.68], [1.574, 6.535, 15.978]]}, "notes_on_the_results": {"known_limit": "Where our DFT code holds a lanthanide's 4f shell in the core, it uses pslibrary's PAW files with an added f projector. That projector was set by agreement with VASP, so a repeat in VASP isn't wholly independent. "}, "run_times": ["melt and quench of 2 cells with the learned potential PET-MAD, 64 runs (167 atoms): 2,157 to 5,094 s each on 4 vCPUs (AMD EPYC, Intel Xeon).", "r²SCAN relaxation in our DFT code, 122 runs (167 atoms): 182 to 1,385 s each on 16 vCPUs (AMD EPYC, Intel Xeon).", "HSE06 single point in our DFT code, 4 runs (167 atoms): 470 to 719 s each on 16 vCPUs (AMD EPYC).", "r²SCAN relaxation in our DFT code (167 atoms): 643 s on 16 vCPUs (AMD EPYC)."]}